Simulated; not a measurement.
{"formula": "C14H10BrN3", "space_group": "Cc", "property": "electric field gradients and quadrupole couplings", "method": {"name": "r²SCAN+rVV10", "program": "dft", "known_error": "In our tests on 74 crystals, 83 quadrupole couplings of various elements lay typically 10% from the measured ones, and within 25% four times in five, though small ones can be far off."}, "notes": ["The gradients are for atoms at rest. Vzz is the tensor's principal value of largest size. A coupling is the size of eQVzz/h, for the isotope's tabulated quadrupole moment Q (Stone, IAEA, INDC(NDS)-0833, 2021). A site's number counts its element's sites in the structure's order.", "Our tests had no ²H, and no ¹⁴N in a molecule. Where water or a CH₃, NH₃ or NH₄ group turns, a measured coupling is an average, and can be far smaller.", "The remaining notes are on the crystal's structure and ground state.", "In a crystal of molecules, the gap in r²SCAN+rVV10 was typically 35 to 45% narrower than by G₀W₀ in our tests."], "caution": "Some of these results are doubtful; see the notes after them.", "values": {"sites": {"C1": {"Vzz_1e21_V_per_m2": -3.41, "asymmetry": 0.84}, "C2": {"Vzz_1e21_V_per_m2": 2.2, "asymmetry": 0.4}, "C3": {"Vzz_1e21_V_per_m2": -3.9, "asymmetry": 0.11}, "C4": {"Vzz_1e21_V_per_m2": 2.8, "asymmetry": 0.19}, "C5": {"Vzz_1e21_V_per_m2": 2.85, "asymmetry": 0.23}, "C6": {"Vzz_1e21_V_per_m2": 2.31, "asymmetry": 0.2}, "C7": {"Vzz_1e21_V_per_m2": 3.05, "asymmetry": 0.26}, "C8": {"Vzz_1e21_V_per_m2": 2.98, "asymmetry": 0.25}, "C9": {"Vzz_1e21_V_per_m2": -1.47, "asymmetry": 0.64}, "C10": {"Vzz_1e21_V_per_m2": 1.88, "asymmetry": 0.54}, "C11": {"Vzz_1e21_V_per_m2": -2.95, "asymmetry": 0.63}, "C12": {"Vzz_1e21_V_per_m2": 2.47, "asymmetry": 0.27}, "C13": {"Vzz_1e21_V_per_m2": 2.82, "asymmetry": 0.13}, "C14": {"Vzz_1e21_V_per_m2": 1.91, "asymmetry": 0.33}, "H1": {"Vzz_1e21_V_per_m2": 3.04, "asymmetry": 0.23, "isotope": "2H", "quadrupole_coupling_size_MHz": 0.21, "highest_NQR_line_MHz": 0.17}, "H2": {"Vzz_1e21_V_per_m2": 2.88, "asymmetry": 0.06, "isotope": "2H", "quadrupole_coupling_size_MHz": 0.199, "highest_NQR_line_MHz": 0.152}, "H3": {"Vzz_1e21_V_per_m2": 2.88, "asymmetry": 0.06, "isotope": "2H", "quadrupole_coupling_size_MHz": 0.199, "highest_NQR_line_MHz": 0.152}, "H4": {"Vzz_1e21_V_per_m2": 2.93, "asymmetry": 0.07, "isotope": "2H", "quadrupole_coupling_size_MHz": 0.203, "highest_NQR_line_MHz": 0.155}, "H5": {"Vzz_1e21_V_per_m2": 2.69, "asymmetry": 0.1, "isotope": "2H", "quadrupole_coupling_size_MHz": 0.186, "highest_NQR_line_MHz": 0.144}, "H6": {"Vzz_1e21_V_per_m2": 2.9, "asymmetry": 0.06, "isotope": "2H", "quadrupole_coupling_size_MHz": 0.201, "highest_NQR_line_MHz": 0.154}, "H7": {"Vzz_1e21_V_per_m2": 2.87, "asymmetry": 0.09, "isotope": "2H", "quadrupole_coupling_size_MHz": 0.199, "highest_NQR_line_MHz": 0.153}, "H8": {"Vzz_1e21_V_per_m2": 2.85, "asymmetry": 0.06, "isotope": "2H", "quadrupole_coupling_size_MHz": 0.197, "highest_NQR_line_MHz": 0.151}, "H9": {"Vzz_1e21_V_per_m2": 2.85, "asymmetry": 0.05, "isotope": "2H", "quadrupole_coupling_size_MHz": 0.197, "highest_NQR_line_MHz": 0.15}, "H10": {"Vzz_1e21_V_per_m2": 2.87, "asymmetry": 0.06, "isotope": "2H", "quadrupole_coupling_size_MHz": 0.199, "highest_NQR_line_MHz": 0.152}, "N1": {"Vzz_1e21_V_per_m2": -11.3, "asymmetry": 0.22, "isotope": "14N", "quadrupole_coupling_size_MHz": 5.59, "highest_NQR_line_MHz": 4.5}, "N2": {"Vzz_1e21_V_per_m2": -8.84, "asymmetry": 0.55, "isotope": "14N", "quadrupole_coupling_size_MHz": 4.37, "highest_NQR_line_MHz": 3.88}, "N3": {"Vzz_1e21_V_per_m2": -6.96, "asymmetry": 0.38, "isotope": "14N", "quadrupole_coupling_size_MHz": 3.44, "highest_NQR_line_MHz": 2.91}, "Br": {"Vzz_1e21_V_per_m2": 73.3, "asymmetry": 0.09, "Vzz_axis": "towards a neighbouring C", "isotope": "79Br", "quadrupole_coupling_size_MHz": 547, "highest_NQR_line_MHz": 274}}}, "structure": {"cell": {"a": 4.089, "b": 20.8, "c": 14.17, "beta": 94.65}, "sites": [["C", "4a", 0, 0.0133, 0], ["C", "4a", 0.0024, 0.1431, 0.771], ["C", "4a", 0.0261, 0.2433, 0.4145], ["C", "4a", 0.1621, 0.0863, 0.1597], ["C", "4a", 0.1839, 0.2726, 0.765], ["C", "4a", 0.2019, 0.0144, 0.5737], ["C", "4a", 0.214, 0.1685, 0.8416], ["C", "4a", 0.2755, 0.0239, 0.1544], ["C", "4a", 0.3083, 0.2333, 0.8401], ["C", "4a", 0.3319, 0.079, 0.5681], ["C", "4a", 0.3757, 0.3175, 0.1963], ["C", "4a", 0.3843, 0.4243, 0.5045], ["C", "4a", 0.4676, 0.3872, 0.5843], ["C", "4a", 0.4715, 0.2526, 0.1938], ["H", "4a", 0.0524, 0.3113, 0.0752], ["H", "4a", 0.2259, 0.1143, 0.2231], ["H", "4a", 0.2544, 0.3228, 0.7633], ["H", "4a", 0.2329, 0.4048, 0.4452], ["H", "4a", 0.2438, 0.1095, 0.509], ["H", "4a", 0.3055, 0.1383, 0.9001], ["H", "4a", 0.3756, 0.2223, 0.1357], ["H", "4a", 0.3773, 0.3382, 0.5869], ["H", "4a", 0.4269, 0.0028, 0.2126], ["H", "4a", 0.4307, 0.4069, 0.2723], ["N", "4a", 0.0476, 0.4014, 0.133], ["N", "4a", 0.1583, 0.3411, 0.1264], ["N", "4a", 0.207, 0.2269, 0.4773], ["Br", "4a", 0.3731, 0.4659, 0.8875]], "relaxed_in": "r²SCAN+rVV10", "starting_structure": "a measured one from the Crystallography Open Database"}, "ground_state": {"method": "r²SCAN+rVV10", "program": "dft", "energy_above_hull_meV_per_atom": 311, "magnetic_order": "none"}, "notes_on_the_results": {"notes": ["Among the atoms of Br, Vzz lies along 2 different directions.", "By Löwdin's projections, Br's p orbital along the axis of Vzz holds 1.22 electrons, and the two across it 1.94 each on average. These counts move charge from anions to cations, so they compare only between sites with like neighbours, and to about 0.03 electron. In our tests such counts followed large changes of a gradient, but not always those of about 10%.", "Where the asymmetry is near 1, Vzz's sign and axis say little."]}, "run_times": {"this_property": ["r²SCAN+rVV10 single point with electric field gradients (56 atoms, 81 k-points): 47 s on 16 vCPUs (Intel Xeon).", "r²SCAN+rVV10 single point (56 atoms, 81 k-points): 30 s on 16 vCPUs (AMD EPYC).", "Together these used 21 vCPU-minutes."]}}